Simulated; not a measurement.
{"formula": "BaPd5Si2", "space_group": "Immm", "property": "orbital make-up of the electronic states", "method": {"name": "r²SCAN, with Löwdin's projections of the states", "program": "our DFT code", "known_error": "In our tests on 61 crystals, our DFT code and VASP agreed within 0.05 eV on a centre and 1 point on a share nine times in ten, but another choice of orbitals often changes a share by 10 to 60% of itself, and typically moves a centre by 0.1 eV, or by 0.3 for an early metal's d and 0.7 for a metal's p."}, "notes": ["Our DFT code projects the states on free atoms' orbitals, made orthogonal by Löwdin's method, and our own script averages over energy, so counts and shares are approximate.", "A shell's centre is the mean energy of the middle 80% of its filled states, over all its element's atoms, and its marks are the means around their 10% and 90% points. Its count includes its share of the bonds, so a formally empty shell has one too.", "Energies are from the Fermi level, and states are counted down to −12 eV, or −17 for Ba 5p and Si 3p. A shell may have gaps between its marks, so its centre is a mean and needn't be a level. Weight in a distant band can pull a mark far out, and the centre too.", "Densities of states are of both spins, and are converged to about 5%, except beside narrow peaks and in dips. Those at the Fermi level are averaged over about 0.1 eV, so beside a steep edge they take in its tail.", "The rest of the states lies in shells that aren't named, such as most elements' outer s, or in no orbital, as between the atoms. Most metals' empty p shells aren't projected on, so their neighbours' counts and shares take in part of that weight.", "The empty d shell of Ba is projected on for the shares, and not for the counts.", "The d shell of Ba is wide enough to take in part of the neighbours' states, so its weight at the Fermi level can be too high.", "These states are calculated without spin–orbit coupling, which would split Ba 5p."], "values": {"filled_shells": {"Ba 5p": {"electrons_per_atom": 6.0, "centre_eV": -13.54, "lower_mark_eV": -13.8, "upper_mark_eV": -12.4}, "Pd 4d": {"electrons_per_atom": 9.4, "centre_eV": -3.46, "lower_mark_eV": -5.4, "upper_mark_eV": -1.9}, "Si 3p": {"electrons_per_atom": 2.9, "centre_eV": -4.03, "lower_mark_eV": -6.0, "upper_mark_eV": -0.5}}, "states_at_the_fermi_level_per_eV_per_atom": 0.42, "mean_states_per_eV_per_atom_in_ranges_from_the_fermi_level": {"−1.5 to 0 eV": 0.37, "−0.3 to 0 eV": 0.4, "0 to 0.3 eV": 0.47, "0 to 1.5 eV": 0.47}, "shares_at_the_fermi_level_percent": {"Pd 4d": 35, "Si 3p": 33, "Ba 5d": 15, "the rest": 18}, "states_at_the_fermi_level_per_eV_per_atom_of_its_element": {"Ba 5d": 0.5, "Pd 4d": 0.23, "Si 3p": 0.56}}, "structure": {"cell": {"a": 3.962, "b": 7.029, "c": 10.369}, "sites": [["Ba", "2a", 0, 0, 0], ["Pd", "2d", 0.5, 0, 0.5], ["Pd", "8l", 0, 0.1932, 0.3372], ["Si", "4j", 0.5, 0, 0.2708]], "relaxed_in": "r²SCAN", "starting_structure": "a calculated one from the Alexandria database"}, "ground_state": {"method": "r²SCAN", "program": "our DFT code", "energy_above_hull_meV_per_atom": 4, "magnetic_order": "none"}, "notes_on_the_results": {"notes": ["Within 1.5 eV of the Fermi level the density of states, per eV and atom and averaged over about 0.1 eV, is highest (0.62) at −1.45 eV. Within 1.5 eV of the Fermi level it is lowest (0.25) at −0.75 eV."]}, "run_times": {"this_property": ["Our DFT code, r²SCAN single point with density of states, 2 runs (8 atoms, 10×10×10 k-mesh, 19×19×19 k-mesh for the density of states): 45 to 46 s each on 16 vCPUs (AMD EPYC).", "Of these, the runs added for the analysis of the shells (methods run: r²SCAN) used 12 vCPU-minutes.", "Of these, the runs added for the analysis of the Fermi level (methods run: r²SCAN) used 12 vCPU-minutes.", "A calculation may also rest on runs that weren't added for it."]}}